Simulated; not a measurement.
{"formula": "Bi5Se5S2", "space_group": "C2/m", "property": "relaxed structure and formation energy", "method": {"name": "r²SCAN+rVV10", "program": "dft", "known_error": "On compounds with a large volume per atom in our tests, it missed measured formation enthalpies by 0.06 eV per atom and volumes by 1.7% on average. Its competing phases and elements may have used any of our builds. Put on one zero, their energies agreed within 0.13 meV per atom in nine of ten, but about one magnetic run in fifty ended in another state."}, "notes": ["A learned potential took the relaxation's first steps, and DFT finished it. No distortion of lower symmetry was looked for, except any that an order of spins or orbitals brings, so the crystal may be unstable against one.", "The hull is built from a list of measured and predicted phases of these elements, in the same method. Most of those were relaxed by a learned potential and then loosely by DFT, which in a few left the potential's cell as it was.", "Without spin–orbit coupling, which lowers free atoms of Tl, Pb, Bi and Po, the cohesive energy is too high.", "The states at the Fermi level are averaged over about 0.1 eV.", "A label such as Bi1 counts that element's sites, in the structure's order.", "The formation energy is relative to rhombohedral Bi, trigonal Se and orthorhombic S₈.", "Our list of phases has no other structure of this formula, so none was compared."], "values": {"formation_energy_eV_per_atom": -0.37, "energy_above_hull_meV_per_atom": 62, "cohesive_energy_eV_per_atom": 3.07, "band_gap_eV": 0.0, "states_at_fermi_level_per_eV_per_atom": 0.3, "unenhanced_sommerfeld_coefficient_mJ_per_K2_per_mol_of_atoms": 0.71, "density_g_per_cm3": 7.44, "volume_Å3_per_atom": 27.97, "magnetic_order": "none", "formation_energy_with_spin_orbit_eV_per_atom": -0.288, "band_gap_with_spin_orbit_eV": 0.0, "states_at_fermi_level_with_spin_orbit_per_eV_per_atom": 0.27, "dimensions_of_bonding": 3, "is_polar": false, "nearest_neighbours_Å": {"Bi–S": 2.74, "Bi–Se": 2.83}, "neighbours": {"Bi1": "2 S at 2.80 Å and 4 Se at 2.97 Å [BiS₂Se₄ octahedron, angles 81 to 99°]", "Bi2": "5 Se (1 at 2.84, 2 at 2.93 and 2 at 2.95 Å) and 1 S at 2.92 Å [BiSe₅S octahedron, angles 86 to 93°]", "Bi3": "2 S at 2.74 Å and 5 Se (1 at 2.83, 2 at 3.17 and 2 at 3.47 Å) [1 more Se at 3.92 Å]", "Se1": "4 Bi at 2.95 Å", "Se2": "5 Bi (1 at 2.84, 2 at 2.93 and 2 at 3.47 Å)", "Se3": "5 Bi (1 at 2.83, 2 at 2.97 and 2 at 3.17 Å)", "S": "4 Bi (2 at 2.74, 1 at 2.80 and 1 at 2.92 Å)"}, "lowest_mixture_of_other_formulas": [{"formula": "Bi2Se2S", "space_group": "R-3m", "share_of_atoms": 0.833, "formation_energy_eV_per_atom": -0.445, "structure_is_by_analogy": true}, {"formula": "Bi2Se3", "space_group": "R-3m", "share_of_atoms": 0.139, "formation_energy_eV_per_atom": -0.439, "structure_is_from": "the Materials Project"}, {"formula": "Bi", "share_of_atoms": 0.028}], "energy_above_that_mixture_meV_per_atom": 62}, "structure": {"cell": {"a": 13.542, "b": 4.266, "c": 12.147, "beta": 106.92}, "sites": [["Bi", "2a", 0, 0, 0], ["Bi", "4i", 0.12, 0, 0.4311], ["Bi", "4i", 0.3255, 0, 0.1794], ["Se", "2d", 0, 0.5, 0.5], ["Se", "4i", 0.2697, 0, 0.65], ["Se", "4i", 0.3407, 0, 0.9518], ["S", "4i", 0.0425, 0, 0.7879]], "relaxed_in": "r²SCAN+rVV10", "before_relaxation": {"source": "a calculated one from the Alexandria database", "space_group": "C2/m", "cell": {"a": 13.836, "b": 4.272, "c": 12.365, "beta": 106.59}, "sites": [["Bi", "2a", 0, 0, 0], ["Bi", "4i", 0.1202, 0, 0.4308], ["Bi", "4i", 0.3264, 0, 0.1752], ["Se", "2d", 0, 0.5, 0.5], ["Se", "4i", 0.267, 0, 0.6467], ["Se", "4i", 0.3411, 0, 0.9498], ["S", "4i", 0.0428, 0, 0.7898]]}}, "notes_on_the_results": {"notes": ["The values with spin–orbit coupling rest on a further run, with no atom moved. All the others leave it out. In our tests on four compounds of Pb, formation energies lay 0.12 eV per atom below measured enthalpies on average without the coupling, and 0.03 below with it. The coupling's change in the states at the Fermi level is only rough, above all near a band's edge, since its tetrahedra aren't corrected for the bands' curvature.", "Through its 4 Se and 2 S, Bi1 shares edges with 8 Bi, and corners with 6 Bi (Bi–S/Se–Bi 122 to 162°). Through its 5 Se and 1 S, Bi2 shares edges with 6 Bi, and corners with 9 Bi (Bi–S/Se–Bi 106 to 180°). Through its 5 Se and 2 S, Bi3 shares faces with 2 Bi, edges with 6 Bi, and corners with 8 Bi.", "No moments survive from a start with parallel spins."]}, "run_times": {"relaxation_and_ground_state": ["The learned potential PET-MAD, first guess at the structure, which DFT may not use (12 atoms): 11 s on 4 vCPUs (AMD EPYC).", "r²SCAN+rVV10 single point (12 atoms, 36 k-points, spin-polarised): 23 s on 4 vCPUs (AMD EPYC).", "r²SCAN+rVV10 single point, 3 runs (12 atoms): from 11 s (120 k-points, light settings) to 16 s (288 k-points) on 16 vCPUs (AMD EPYC), summing to 42 s.", "r²SCAN+rVV10 relaxation (12 atoms, 120 k-points, 10 steps): 30 s on 16 vCPUs (AMD EPYC).", "r²SCAN+rVV10 single point with band energies (12 atoms, 150 k-points, bands at 236 k-points): 38 s on 16 vCPUs (AMD EPYC).", "r²SCAN+rVV10 single point with density of states (12 atoms, 80 k-points, 640-point k-mesh for the density of states): 22 s on 16 vCPUs (AMD EPYC).", "r²SCAN+rVV10+SOC single point with density of states (12 atoms, 80 k-points, 640-point k-mesh for the density of states): 58 s on 16 vCPUs (AMD EPYC).", "Together these used 53 vCPU-minutes."]}}